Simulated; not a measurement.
{"formula": "ZnGa2S4", "space_group": "I-4", "property": "an insulator's band gap by Slater's half-occupation idea, a semilocal stand-in for GW", "method": {"name": "the DFT-1/2 method, starting from the crystal as relaxed in r²SCAN", "program": "VASP 6.6.1; Quantum ESPRESSO 7.5 for the free atoms' tabulated potentials", "run_in": "PBEsol-1/2", "in_general": "Ferreira, Marques and Teles's method (2008) adds to PBEsol the change in an atom's potential on losing half an electron, cut off to give the widest gap. It is self-consistent, without spin–orbit coupling. Quantum ESPRESSO's atomic code gives that change in the potential, and VASP the levels. Our own scripts trim the change, add it to the PAW data, choose the shells and radii, and find the band edges.", "caveats": ["Its base functional and its rule for d shells were kept here partly because the alternatives overshot measured gaps further, and this crystal may have been among those compared."]}, "values": {"band_gap_in_PBEsol-1/2_in_eV": 3.54, "excess_of_the_least_direct_gap_over_the_band_gap_in_PBEsol-1/2_in_eV": 0}, "structure": {"cell": {"a": 5.311, "c": 10.399}, "sites": [["Zn", "2a", 0, 0, 0], ["Ga", "2b", 0, 0, 0.5], ["Ga", "2c", 0, 0.5, 0.25], ["S", "8g", 0.241, 0.2503, 0.6301]], "relaxed_in": "r²SCAN", "starting_structure": "a calculated one from the Materials Project"}, "notes_on_the_results": {"notes": ["Band gap in PBEsol-1/2, by VASP, on the structure that r²SCAN gave: 3.54 eV, direct, at Γ.", "In plain PBEsol, the valence top's projection on the atoms' orbitals is 85% S p. Half an electron was taken from S 3p.", "The radius was scanned on a coarser k-mesh, where plain PBEsol gives a gap of 2.28 eV. With S 3p's potential cut off at 1.57, 1.83 and 2.14 Å, the gap is 3.33, 3.54 and 3.32 eV, so 1.83 Å was taken.", "With the correction, the projection is 82% S p at the valence top, and 37% Ga s, 32% S s, 17% S p and 12% Zn s at the conduction bottom.", "Band gap in r²SCAN itself, by our DFT code in the ground state: 2.93 eV, direct, at Γ."]}, "run_times": {"this_calculation": ["VASP, PBEsol-1/2 ground state and band-edge search, with the coarser runs that choose the correction (7 atoms, 75 k-points): 2.7 min on 16 vCPUs (AMD EPYC)."]}}